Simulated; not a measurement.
{"formula": "PrBO3", "space_group": "Pnma", "property": "point defect", "of": {"defect": "O vacancy", "site": ["O", "8d", 0.0878, 0.0167, 0.8234]}, "method": {"name": "r²SCAN supercell at one k-point, searched from several starting structures in PBEsol, corrected for its size, and set against HSE06's band edges", "program": "VASP 6.6.1, with our DFT code for the band edges and the permittivity, and pydefect 0.10.1 for the correction", "known_error": "Seven anion vacancies' levels were 0.6 eV from measured ones on average; formation energies were 0.5 eV off for Schottky and Frenkel pairs, nearly all in halides, and a like calculation of neutral oxygen vacancies was 0.8 eV off."}, "notes": ["The remaining notes are on the crystal's structure and ground state.", "Pr is calculated as trivalent, with its 4f electrons held in the core, so their moment and levels are left out. Its PAW file is pslibrary's, regenerated with an added f projector that was set by agreement with VASP.", "Pr's filled 4f level can really lie above the anions' bands, and narrow the gap greatly.", "The gap in r²SCAN is usually too narrow, unless a real 4f level lies inside it."], "caution": "Some of these results are doubtful; see the notes after them.", "structure": {"cell": {"a": 5.799, "b": 5.074, "c": 8.178}, "sites": [["Pr", "4c", 0.2428, 0.25, 0.0846], ["B", "4c", 0.0837, 0.25, 0.7384], ["O", "4c", 0.0992, 0.25, 0.5717], ["O", "8d", 0.0878, 0.0167, 0.8234]], "relaxed_in": "r²SCAN", "starting_structure": "a calculated one from the Materials Project"}, "values": {"stable_charges": null, "transition_levels": null, "formation_energy_with_fermi_level_at_valence_band_top_eV": null, "formation_energy_with_fermi_level_in_mid_gap_eV": null}, "ground_state": {"method": "r²SCAN", "program": "our DFT code", "energy_above_hull_meV_per_atom": 0, "magnetic_order_without_4f_moments": "none"}, "notes_on_the_results": {"notes": ["Charges from +2 to −4 were calculated, in a supercell of 80 atoms whose images lie 10.1 Å apart. There, at one mean-value k-point, away from Γ, VASP relaxed 14 defect structures with PBEsol, and then, with r²SCAN, the best at each charge that the defect held. A relaxation stops, often at its first step in the second functional, once it is predicted to gain under 4 meV more in the first or 8 meV in the second, and that gain is counted. One that runs out of steps may have up to 50 meV left. The size correction (after Kumagai and Oba) uses a static permittivity of 11.2 to 14.6 by axis. Of two sites it is on the one that is lowest at a charge of +2, by 0.04 eV in PBEsol. Its other charges were started only there, and on another site its levels may differ.", "The band edges are HSE06's, by our DFT code, 6.3 eV apart. Aligned by the mean electrostatic potential, HSE06's valence-band top lies 0.80 eV below r²SCAN's, and its conduction-band bottom 0.31 eV above r²SCAN's, whose gap is 5.24 eV with the supercell's settings. The 4f electrons of Pr are held in the core, so any band edge, level or trapping that they would bring is left out. Unless it is said below, a deep level stays put while those edges move, so its depth changes by that edge's shift.", "The defect's levels aren't settled, since at a charge of +1 a run didn't finish or didn't settle.", "The study goes on without counting those runs of the defect, so none of the numbers below is settled. As the Fermi level rises through the gap, the defect's charge goes from +2 to +1, then 0, then −1, then −2. (+2/+1) lies 3.14 eV above the valence-band top and 3.21 eV below the conduction-band bottom. (+1/0) lies 3.35 eV above the valence-band top and 2.99 eV below the conduction-band bottom. (0/−1) lies 5.45 eV above the valence-band top and 0.89 eV below the conduction-band bottom. (−1/−2) lies 5.49 eV above the valence-band top and 0.86 eV below the conduction-band bottom.", "At a charge of +2, its nearest B (at first 1.37 Å away) moves about 0.3 Å outwards. At a charge of +1, with one unpaired electron and 60% of the atoms' spin on one B and one O, its nearest B (at first 1.37 Å away) moves about 0.05 Å inwards. At a charge of 0, its nearest B (at first 1.37 Å away) moves about 0.15 Å inwards. At a charge of −1, with one unpaired electron and 78% of the atoms' spin on two Pr, two B and two O, its nearest B (at first 1.37 Å away) moves about 0.1 Å outwards. At a charge of −2, its nearest B (at first 1.37 Å away) moves by under 0.05 Å on average.", "Formation energy, not settled: 1.44 eV with the Fermi level in mid-gap (−4.87 eV at the valence-band top and −0.14 eV at the conduction-band bottom), under the conditions of growth that favour the defect most, with a chemical potential, counted from the element at 0 K, of −4.77 eV for O, in equilibrium with solid Pr₂O₃ from the Materials Project and solid PrB₆ from the Materials Project. Under the conditions that favour it least, it costs 3.67 eV more. Where the energy is below zero, the defect would form until it had moved the Fermi level. The competing phases have Pr only as trivalent, so a real phase with another valence could raise the defect's least cost.", "At a charge of +2 the defect can capture an electron from the conduction-band bottom, which frees 3.21 eV. Its luminescence isn't settled, since its levels aren't, so these numbers are only for information. The atoms then move, by 4.0 amu^½ Å in mass-weighted distance, and give 2.06 eV to phonons, so the emission peaks at 1.15 eV. Of that relaxation, 0.41 eV is the correction for the cell's size, mostly for the ions' polarisation beyond it. The motion and its forces are only those within the cell. By the forces that set off that motion, the phonons' mean energy is 48 meV, and so the Huang–Rhys factor is 43. That makes the band 0.74 eV wide at half its height in the cold, and 0.87 eV at 300 K. The two states' parabolas cross 0.16 eV up, which is the classical barrier to capture without light. Any error in HSE06's gap passes into these energies.", "At a charge of +1 at least one starting structure didn't settle, or rearranged the whole cell, and is left out.", "The remaining notes are on the crystal's structure and ground state.", "Only estimates put some other structures of this formula higher, so one may still be lower. They rest on stored DFT results in VASP's r²SCAN, shifted by a fit to the scale of our DFT code's r²SCAN. Only the shift depends on structures that a learned potential relaxed."]}, "run_times": {"this_property": ["Our DFT code, r²SCAN single point (20 atoms, 36 k-points): 9 s on 4 vCPUs (AMD EPYC).", "Our DFT code, HSE06 single point with band energies (20 atoms, 24 k-points, bands at 1 k-point): 40 s on 16 vCPUs (AMD EPYC).", "Our DFT code, r²SCAN single point with band energies (20 atoms, 90 k-points, bands at 4 k-points): 12 s on 4 vCPUs (AMD EPYC).", "Our DFT code, r²SCAN DFPT Γ-point phonons, permittivity and Born charges with their ground state (20 atoms, 36 k-points, 144-point k-mesh for the field's response in a reduced basis): 3.3 min on 16 vCPUs (AMD EPYC).", "pydefect, finite-size charge corrections, 21 runs: 2 to 3 s each on 4 vCPUs, summing to 52 s.", "Its runs, timed or not, include those on the perfect crystal, and any on an element, but not those behind its hull of competing phases."]}}